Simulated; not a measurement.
{"material": "NiGe on InAlAs₂(110)", "family": "semiconductors under one contact", "design": {"semiconductor": "InAlAs2", "face": "(110)", "contact": "NiGe"}, "name": "NiGe on InAlAs₂(110)", "semiconductor": "InAlAs2", "semiconductor_face": "(110)", "contact": "NiGe", "contact_structure": "MnP type", "contact_space_group": "Pnma", "spin": "none, so any magnetic order is left out", "terminating_element": null, "segregated_element": null, "method": "Periodic cells of alternating semiconductor and contact, each with two interfaces and its own orientation of the contact, which takes the strain. The learned potential PET-MAD chose each cell's endings and arrangement. Our DFT code then relaxed all but the semiconductor's middle in r²SCAN (PAW, 480 eV). A barrier joins r²SCAN's Fermi level to the bulk's HSE06 band edges through the electrostatic potential in that middle, with spin–orbit coupling in the valence edge. It and the interface energy are means of the cell's two interfaces. The interface energy is against the bulk semiconductor and the strained contact, whose strain energy is the learned potential's, at the chemical potentials given, which are in the middle of any range that is left free, and against the pure element for any added atoms. That with no reservoir has each cell at the potentials that favour it least, of those that the two crystals allow with the difference between the two mixed elements held as given. A relaxation has settled once its forces are under 0.12 eV/Å and the next step promises under 0.03 eV, or once they are under 0.35 eV/Å and two steps have gained under 0.03 eV.", "check_against_measurements": {"summary": "The calculated electron barriers were compared with 84 published values, for cleanly laid metals and a few silicides on 16 semiconductors, and their difference between two semiconductors under one contact was 0.42 eV off (root mean square), or 0.38 eV without two partly finished cases. Diamond, SiC, GaN and ZnO were then set aside, as their barriers had been 0.6 to 1.2 eV off in separate checks of changing the contact, and on the other eleven it was 0.30 eV off, against 0.58 eV for predicting none, with barriers that were 0.16 eV too low on average, and nearly 0.4 eV on ZnS, ZnTe and CdTe. The difference between two contacts on one III–V crystal was worse than predicting none, and so was that between two nitrides or other such compounds on Si or Ge. On Ge, counting a later comparison, six of the seven contacts that were calculated under 0.35 eV measure 0.49 to 0.60. The ordered alloys, InAs, GaSb, AlSb, AlP, BP, BAs, BeTe, CdSe, the polar faces of CdS, compound contacts on any of these but Si and Ge, hole barriers, interface energies and the effect of changing the face are unchecked.", "properties": {"electron barrier": {"bar": "missed, with an error in a change of 0.42 eV, against a bar of 0.40 and 1.50 for predicting no change, once two partly finished cases are counted", "least_change_taken_as_resolved": "0.45 eV"}}, "failed": {"a barrier's change between two contacts on one III–V crystal": "an error in a change of 0.22 eV, against a bar of 0.40 and 0.17 for predicting no change", "a barrier's change between two nitrides or other such compounds on Si or Ge": "an error in a change of 0.36 eV, against a bar of 0.40 and 0.26 for predicting no change"}}, "notes": ["arsenic's chemical potential is against its layers as r²SCAN relaxed them, which lie much further apart than in grey arsenic", "every interface is clean and at 0 K; the search lets the outer 3 to 4 Å of each crystal mix, which for a reactive metal can take up most or all of the contact, as that may be only 11 Å thick", "the search is short and can miss the lowest arrangement, and the barriers have no image lowering or band bending", "the k-mesh is shifted to leave out the zone's centre, so states at a band's very edge aren't sampled; a negative barrier means that the Fermi level lies in the band, and its size is rough", "VASP supplied the band edges' small steps from the k-mesh to the true extrema, and the spin–orbit shift", "the two mixed elements' chemical potentials differ as the energies of formation of InAs and AlAs do, or as nearly as the contact allows", "InAlAs₂ is an ordered crystal, which stands for the alloy with equal parts"], "electron_barrier_eV": 0.52, "hole_barrier_eV": 0.84, "hse06_band_gap_eV": 1.36, "interface_energy_J_per_m2": 1.01, "interface_energy_with_no_reservoir_J_per_m2": 1.23, "values_are": "means over the cells", "cells_without_a_result": 0, "barrier_standard_error_eV": 0.07, "barrier_standard_error_is": "from the 0.14 eV by which such a contact's cells usually scatter", "chemical_potentials_against_the_elements_eV": {"In": -0.37, "Al": -0.85, "As": -0.37, "Ni": -0.26, "Ge": -0.26}, "cells": [{"contact_face": "(100)", "contact_strains_percent": [1.7, -3.6], "area_angstrom2": 98.1, "formula": "Al24As53Ge50In28Ni60", "electron_barrier_eV": 0.38, "hole_barrier_eV": 0.98, "interface_energy_J_per_m2": 0.91, "k_mesh": [4, 2, 1], "largest_force_eV_per_angstrom": 0.055, "relaxation_settled": true, "thickest_mixed_layer_angstrom": 0.0, "contact_atoms": 110, "contact_atoms_over_3.6_angstrom_from_the_semiconductors": 75, "structure_from_the_learned_potential": {"lattice_angstrom": [[0.0, 5.901, 0.0], [-16.622, 0.0, 0.0], [-4.615, -2.589, 41.779]], "species": ["Ni", "Ni", "Ni", "Ni", "Ni", "Ni", "Ni", "Ni", "Ni", "Ni", "Ge", "Ge", "Ge", "Ge", "Ge", "Ge", "Ge", "Ge", "Ge", "Ge", "Ni", "Ni", "Ni", "Ni", "Ni", "Ni", "Ni", "Ni", "Ni", "Ni", "In", "In", "In", "In", "As", "As", "As", "As", "As", "Al", "As", "As", "Al", "Al", "Al", "As", "As", "As", "As", "As", "In", "In", "As", "In", "In", "Al", "Al", "Al", "Al", "As", "As", "As", "As", "As", "As", "As", "As", "In", "In", "In", "In", "Al", "As", "Al", "As", "Al", "As", "Al", "As", "As", "As", "As", "As", "In", "In", "In", "In", "Al", "As", "Al", "As", "Al", "As", "Al", "As", "As", "As", "As", "As", "In", "In", "In", "In", "Al", "As", "Al", "As", "Al", "As", "Al", "As", "As", "As", "As", "As", "In", "In", "In", "In", "Al", "Al", "Al", "As", "As", "As", "Al", "As", "As", "As", "In", "As", "As", "In", "In", "In", "Ni", "Ni", "Ni", "Ni", "Ni", "Ni", "Ni", "Ni", "Ni", "Ni", "Ge", "Ge", "Ge", "Ge", "Ge", "Ge", "Ge", "Ge", "Ge", "Ge", "Ni", "Ni", "Ni", "Ni", "Ni", "Ni", "Ni", "Ni", "Ni", "Ni", "Ge", "Ge", "Ge", "Ge", "Ge", "Ge", "Ge", "Ge", "Ge", "Ge", "Ni", "Ni", "Ni", "Ni", "Ni", "Ni", "Ni", "Ni", "Ni", "Ni", "Ge", "Ge", "Ge", "Ge", "Ge", "Ge", "Ge", "Ge", "Ge", "Ge", "Ni", "Ni", "Ni", "Ni", "Ni", "Ni", "Ni", "Ni", "Ni", "Ni", "Ge", "Ge", "Ge", "Ge", "Ge", "Ge", "Ge", "Ge", "Ge", "Ge"], "cartesian_positions_angstrom": [[-1.706, 2.664, -18.079], [-14.97, 2.658, -18.07], [-0.02, 0.393, -18.029], [-4.93, 2.645, -17.836], [-11.71, 2.655, -17.84], [-8.304, 2.661, -17.761], [-3.296, 0.392, -17.847], [-13.372, 0.387, -17.842], [-10.014, 0.363, -17.694], [-6.598, 0.366, -17.689], [-0.024, 4.054, -17.21], [-3.247, 4.034, -16.921], [-13.414, 4.02, -16.916], [-10.043, 3.962, -16.755], [-6.58, 3.964, -16.744], [-1.529, 1.171, -16.292], [-15.138, 1.163, -16.273], [-8.314, 1.036, -16.037], [-11.797, 1.054, -16.095], [-4.838, 1.053, -16.076], [-1.445, 3.374, -15.526], [-15.228, 3.379, -15.518], [-0.042, 5.51, -15.403], [-11.858, 3.336, -15.238], [-4.764, 3.331, -15.222], [-8.314, 3.341, -15.182], [-13.634, 5.6, -15.209], [-2.987, 5.593, -15.199], [-6.54, 5.591, -15.068], [-10.099, 5.591, -15.076], [-2.906, 2.091, -13.838], [-13.728, 2.113, -13.851], [-6.519, 2.131, -13.782], [-10.116, 2.128, -13.791], [-4.7, 5.016, -13.681], [-11.931, 5.009, -13.685], [-8.32, 5.019, -13.637], [-15.234, 4.735, -13.68], [-1.417, 4.7, -13.664], [-16.606, 5.816, -11.627], [-2.135, 1.276, -11.459], [-14.466, 1.295, -11.461], [-4.237, 5.865, -11.34], [-12.374, 5.872, -11.342], [-8.308, 5.886, -11.28], [-6.274, 1.363, -11.306], [-10.337, 1.366, -11.311], [0.005, 4.563, -9.465], [-4.153, 4.523, -9.306], [-12.461, 4.529, -9.307], [-2.065, 2.949, -9.432], [-14.549, 2.954, -9.425], [-8.309, 4.544, -9.256], [-6.238, 2.983, -9.266], [-10.382, 2.984, -9.268], [0.001, 5.89, -7.31], [-4.122, 5.915, -7.25], [-12.497, 5.916, -7.249], [-8.311, 5.925, -7.219], [-2.056, 1.366, -7.311], [-14.562, 1.365, -7.31], [-6.218, 1.323, -7.245], [-10.401, 1.325, -7.246], [-12.467, 4.554, -5.194], [-8.311, 4.554, -5.194], [-4.156, 4.554, -5.194], [0.0, 4.554, -5.194], [-14.545, 2.951, -5.194], [-10.389, 2.951, -5.194], [-6.233, 2.951, -5.194], [-2.078, 2.951, -5.194], [-12.467, 0.0, -3.117], [-14.545, 1.348, -3.117], [-8.311, 0.0, -3.117], [-10.389, 1.348, -3.117], [-4.156, 0.0, -3.117], [-6.233, 1.348, -3.117], [0.0, 0.0, -3.117], [-2.078, 1.348, -3.117], [-12.467, 4.554, -1.039], [-8.311, 4.554, -1.039], [-4.156, 4.554, -1.039], [0.0, 4.554, -1.039], [-14.545, 2.951, -1.039], [-10.389, 2.951, -1.039], [-6.233, 2.951, -1.039], [-2.078, 2.951, -1.039], [-12.467, 0.0, 1.039], [-14.545, 1.348, 1.039], [-8.311, 0.0, 1.039], [-10.389, 1.348, 1.039], [-4.156, 0.0, 1.039], [-6.233, 1.348, 1.039], [0.0, 0.0, 1.039], [-2.078, 1.348, 1.039], [-12.467, 4.554, 3.117], [-8.311, 4.554, 3.117], [-4.156, 4.554, 3.117], [0.0, 4.554, 3.117], [-14.545, 2.951, 3.117], [-10.389, 2.951, 3.117], [-6.233, 2.951, 3.117], [-2.078, 2.951, 3.117], [-12.467, 0.0, 5.194], [-14.545, 1.348, 5.194], [-8.311, 0.0, 5.194], [-10.389, 1.348, 5.194], [-4.156, 0.0, 5.194], [-6.233, 1.348, 5.194], [0.0, 0.0, 5.194], [-2.078, 1.348, 5.194], [-12.454, 4.491, 7.237], [-4.129, 4.559, 7.27], [-8.332, 4.556, 7.261], [-0.016, 4.557, 7.311], [-6.229, 3.038, 7.186], [-10.384, 2.922, 7.274], [-14.571, 2.947, 7.274], [-2.061, 2.934, 7.287], [-4.225, 5.994, 9.267], [-8.269, 6.0, 9.248], [-12.455, 5.771, 9.316], [-14.552, 1.171, 9.249], [-6.246, 1.519, 9.288], [-10.409, 1.332, 9.378], [-0.041, 5.787, 9.473], [-2.091, 1.335, 9.4], [-12.631, 4.492, 11.483], [-16.509, 4.39, 11.562], [-13.959, 2.066, 11.568], [-8.101, 5.302, 11.629], [-4.427, 5.299, 11.654], [-2.617, 2.397, 11.743], [-9.872, 2.405, 11.72], [-6.26, 2.454, 11.764], [-6.277, 5.91, 13.048], [-14.664, 4.025, 13.04], [-4.44, 3.647, 13.195], [-8.093, 3.661, 13.182], [-2.85, 5.947, 13.215], [-12.963, 6.016, 13.177], [-9.671, 5.97, 13.183], [-16.353, 5.945, 13.272], [-11.329, 3.844, 13.26], [-1.216, 3.794, 13.331], [-11.336, 1.506, 14.032], [-1.256, 1.507, 14.132], [-4.571, 1.398, 14.082], [-7.975, 1.412, 14.072], [-14.672, 1.474, 14.096], [-6.282, 4.296, 14.716], [-13.016, 4.404, 14.818], [-2.9, 4.356, 14.882], [-9.678, 4.363, 14.84], [-16.188, 4.377, 14.911], [-6.291, 0.704, 15.696], [-12.972, 0.779, 15.759], [-9.688, 0.751, 15.751], [-2.915, 0.734, 15.802], [-16.224, 0.761, 15.837], [-7.971, 3.015, 15.792], [-4.624, 3.006, 15.812], [-14.564, 3.0, 15.866], [-11.367, 3.026, 15.83], [-1.234, 3.027, 15.914], [-11.333, 5.321, 16.849], [-14.558, 5.312, 16.909], [-1.253, 5.332, 16.917], [-4.631, 5.31, 16.827], [-7.992, 5.317, 16.798], [-9.672, 2.355, 17.431], [-12.938, 2.314, 17.515], [-16.195, 2.347, 17.538], [-2.948, 2.36, 17.47], [-6.319, 2.333, 17.406], [-9.674, 5.981, 18.464], [-12.93, 5.967, 18.56], [-16.18, 5.982, 18.541], [-2.959, 5.992, 18.468], [-6.333, 5.98, 18.428], [-11.318, 3.706, 18.538], [-14.536, 3.699, 18.593], [-1.247, 3.68, 18.551], [-4.651, 3.676, 18.486], [-8.006, 3.688, 18.472], [-11.296, 1.441, 19.588], [-14.546, 1.436, 19.637], [-1.251, 1.4, 19.545], [-4.653, 1.398, 19.495], [-8.015, 1.415, 19.489], [-9.674, 4.39, 20.157], [-12.918, 4.388, 20.272], [-16.193, 4.376, 20.213], [-2.945, 4.344, 20.108], [-6.35, 4.348, 20.09], [-9.662, 0.752, 21.21], [-12.909, 0.753, 21.313], [-16.206, 0.749, 21.242], [-2.936, 0.719, 21.098], [-6.356, 0.724, 21.087], [-11.277, 3.022, 21.302], [-14.56, 3.031, 21.332], [-1.237, 3.033, 21.197], [-4.649, 3.04, 21.123], [-8.041, 3.024, 21.166], [-11.262, 5.279, 22.372], [-14.582, 5.294, 22.383], [-1.267, 5.281, 22.206], [-4.646, 5.313, 22.092], [-8.007, 5.269, 22.187], [-9.612, 2.351, 22.917], [-12.916, 2.368, 23.015], [-16.263, 2.368, 22.926], [-2.939, 2.384, 22.714], [-6.344, 2.387, 22.71]]}, "structure_relaxed_in_r2scan": {"lattice_angstrom": [[0.0, 5.901, 0.0], [-16.622, 0.0, 0.0], [-4.624, -2.608, 41.804]], "species": ["Ni", "Ni", "Ni", "Ni", "Ni", "Ni", "Ni", "Ni", "Ni", "Ni", "Ge", "Ge", "Ge", "Ge", "Ge", "Ge", "Ge", "Ge", "Ge", "Ge", "Ni", "Ni", "Ni", "Ni", "Ni", "Ni", "Ni", "Ni", "Ni", "Ni", "In", "In", "In", "In", "As", "As", "As", "As", "As", "Al", "As", "As", "Al", "Al", "Al", "As", "As", "As", "As", "As", "In", "In", "As", "In", "In", "Al", "Al", "Al", "Al", "As", "As", "As", "As", "As", "As", "As", "As", "In", "In", "In", "In", "Al", "As", "Al", "As", "Al", "As", "Al", "As", "As", "As", "As", "As", "In", "In", "In", "In", "Al", "As", "Al", "As", "Al", "As", "Al", "As", "As", "As", "As", "As", "In", "In", "In", "In", "Al", "As", "Al", "As", "Al", "As", "Al", "As", "As", "As", "As", "As", "In", "In", "In", "In", "Al", "Al", "Al", "As", "As", "As", "Al", "As", "As", "As", "In", "As", "As", "In", "In", "In", "Ni", "Ni", "Ni", "Ni", "Ni", "Ni", "Ni", "Ni", "Ni", "Ni", "Ge", "Ge", "Ge", "Ge", "Ge", "Ge", "Ge", "Ge", "Ge", "Ge", "Ni", "Ni", "Ni", "Ni", "Ni", "Ni", "Ni", "Ni", "Ni", "Ni", "Ge", "Ge", "Ge", "Ge", "Ge", "Ge", "Ge", "Ge", "Ge", "Ge", "Ni", "Ni", "Ni", "Ni", "Ni", "Ni", "Ni", "Ni", "Ni", "Ni", "Ge", "Ge", "Ge", "Ge", "Ge", "Ge", "Ge", "Ge", "Ge", "Ge", "Ni", "Ni", "Ni", "Ni", "Ni", "Ni", "Ni", "Ni", "Ni", "Ni", "Ge", "Ge", "Ge", "Ge", "Ge", "Ge", "Ge", "Ge", "Ge", "Ge"], "cartesian_positions_angstrom": [[-1.692, 2.653, -18.055], [-14.99, 2.66, -18.07], [-0.034, 0.418, -18.044], [-4.92, 2.643, -17.802], [-11.702, 2.657, -17.826], [-8.292, 2.653, -17.73], [-3.273, 0.42, -17.836], [-13.386, 0.41, -17.857], [-10.004, 0.382, -17.687], [-6.591, 0.388, -17.671], [-0.028, 4.076, -17.204], [-3.228, 4.047, -16.903], [-13.419, 4.034, -16.932], [-10.036, 3.984, -16.758], [-6.574, 3.991, -16.739], [-1.514, 1.178, -16.232], [-15.139, 1.17, -16.253], [-8.31, 1.037, -15.99], [-11.796, 1.058, -16.079], [-4.829, 1.06, -16.036], [-1.43, 3.392, -15.511], [-15.214, 3.387, -15.538], [-0.015, 5.514, -15.384], [-11.872, 3.345, -15.256], [-4.758, 3.344, -15.221], [-8.313, 3.342, -15.179], [-13.601, 5.612, -15.233], [-3.026, 5.61, -15.192], [-6.534, 5.601, -15.047], [-10.098, 5.6, -15.068], [-2.897, 2.109, -13.843], [-13.733, 2.108, -13.875], [-6.512, 2.131, -13.802], [-10.128, 2.131, -13.821], [-4.686, 4.978, -13.661], [-11.952, 4.978, -13.692], [-8.321, 4.987, -13.64], [-15.21, 4.706, -13.673], [-1.418, 4.708, -13.643], [-16.627, 5.802, -11.67], [-2.151, 1.275, -11.458], [-14.479, 1.276, -11.483], [-4.246, 5.861, -11.329], [-12.384, 5.86, -11.349], [-8.316, 5.879, -11.282], [-6.284, 1.357, -11.311], [-10.348, 1.358, -11.326], [0.001, 4.571, -9.471], [-4.161, 4.513, -9.294], [-12.467, 4.515, -9.306], [-2.064, 2.952, -9.438], [-14.559, 2.945, -9.449], [-8.316, 4.529, -9.254], [-6.244, 2.969, -9.274], [-10.387, 2.966, -9.282], [0.001, 5.884, -7.322], [-4.127, 5.912, -7.259], [-12.497, 5.909, -7.264], [-8.314, 5.92, -7.233], [-2.057, 1.37, -7.312], [-14.564, 1.371, -7.316], [-6.223, 1.328, -7.244], [-10.403, 1.33, -7.248], [-12.467, 4.554, -5.194], [-8.311, 4.554, -5.194], [-4.156, 4.554, -5.194], [0.0, 4.554, -5.194], [-14.545, 2.951, -5.194], [-10.389, 2.951, -5.194], [-6.233, 2.951, -5.194], [-2.078, 2.951, -5.194], [-12.467, 0.0, -3.117], [-14.545, 1.348, -3.117], [-8.311, 0.0, -3.117], [-10.389, 1.348, -3.117], [-4.156, 0.0, -3.117], [-6.233, 1.348, -3.117], [0.0, 0.0, -3.117], [-2.078, 1.348, -3.117], [-12.467, 4.554, -1.039], [-8.311, 4.554, -1.039], [-4.156, 4.554, -1.039], [0.0, 4.554, -1.039], [-14.545, 2.951, -1.039], [-10.389, 2.951, -1.039], [-6.233, 2.951, -1.039], [-2.078, 2.951, -1.039], [-12.467, 0.0, 1.039], [-14.545, 1.348, 1.039], [-8.311, 0.0, 1.039], [-10.389, 1.348, 1.039], [-4.156, 0.0, 1.039], [-6.233, 1.348, 1.039], [0.0, 0.0, 1.039], [-2.078, 1.348, 1.039], [-12.467, 4.554, 3.117], [-8.311, 4.554, 3.117], [-4.156, 4.554, 3.117], [0.0, 4.554, 3.117], [-14.545, 2.951, 3.117], [-10.389, 2.951, 3.117], [-6.233, 2.951, 3.117], [-2.078, 2.951, 3.117], [-12.467, 0.0, 5.194], [-14.545, 1.348, 5.194], [-8.311, 0.0, 5.194], [-10.389, 1.348, 5.194], [-4.156, 0.0, 5.194], [-6.233, 1.348, 5.194], [0.0, 0.0, 5.194], [-2.078, 1.348, 5.194], [-12.45, 4.488, 7.214], [-4.125, 4.552, 7.26], [-8.323, 4.549, 7.249], [-0.016, 4.572, 7.316], [-6.22, 3.021, 7.211], [-10.379, 2.918, 7.286], [-14.577, 2.952, 7.291], [-2.048, 2.928, 7.307], [-4.214, 5.967, 9.274], [-8.262, 5.98, 9.242], [-12.452, 5.778, 9.288], [-14.541, 1.188, 9.246], [-6.236, 1.493, 9.301], [-10.39, 1.328, 9.369], [-0.027, 5.794, 9.513], [-2.096, 1.328, 9.406], [-12.598, 4.546, 11.448], [-16.52, 4.354, 11.572], [-13.816, 2.058, 11.567], [-8.101, 5.276, 11.625], [-4.404, 5.28, 11.676], [-2.638, 2.374, 11.762], [-9.841, 2.388, 11.729], [-6.253, 2.451, 11.787], [-6.278, 5.899, 13.042], [-14.658, 3.994, 13.02], [-4.44, 3.64, 13.215], [-8.087, 3.657, 13.177], [-2.826, 5.955, 13.231], [-12.995, 6.021, 13.153], [-9.69, 5.959, 13.16], [-16.358, 5.934, 13.252], [-11.355, 3.82, 13.228], [-1.249, 3.799, 13.342], [-11.366, 1.495, 13.985], [-1.235, 1.514, 14.128], [-4.573, 1.385, 14.045], [-7.985, 1.397, 14.016], [-14.711, 1.493, 14.038], [-6.293, 4.307, 14.721], [-13.033, 4.421, 14.786], [-2.911, 4.362, 14.898], [-9.692, 4.355, 14.814], [-16.172, 4.375, 14.881], [-6.306, 0.712, 15.692], [-13.002, 0.788, 15.728], [-9.705, 0.753, 15.718], [-2.925, 0.737, 15.806], [-16.198, 0.764, 15.849], [-7.981, 2.991, 15.761], [-4.646, 2.991, 15.804], [-14.553, 2.988, 15.856], [-11.394, 3.012, 15.786], [-1.223, 3.029, 15.912], [-11.349, 5.317, 16.814], [-14.55, 5.308, 16.914], [-1.242, 5.346, 16.902], [-4.648, 5.325, 16.836], [-8.015, 5.326, 16.795], [-9.696, 2.361, 17.398], [-12.932, 2.312, 17.498], [-16.178, 2.362, 17.537], [-2.949, 2.373, 17.467], [-6.343, 2.348, 17.408], [-9.722, 5.98, 18.468], [-12.902, 5.962, 18.568], [-16.18, 5.981, 18.55], [-2.949, 5.991, 18.475], [-6.355, 5.98, 18.442], [-11.328, 3.718, 18.54], [-14.514, 3.705, 18.612], [-1.242, 3.687, 18.539], [-4.656, 3.68, 18.485], [-8.052, 3.695, 18.47], [-11.3, 1.454, 19.597], [-14.533, 1.427, 19.635], [-1.25, 1.398, 19.557], [-4.665, 1.384, 19.494], [-8.044, 1.41, 19.48], [-9.691, 4.396, 20.171], [-12.908, 4.395, 20.296], [-16.184, 4.374, 20.226], [-2.942, 4.332, 20.114], [-6.375, 4.334, 20.087], [-9.667, 0.76, 21.22], [-12.907, 0.76, 21.33], [-16.191, 0.754, 21.249], [-2.944, 0.72, 21.121], [-6.393, 0.724, 21.104], [-11.274, 3.024, 21.313], [-14.549, 3.029, 21.33], [-1.223, 3.032, 21.214], [-4.668, 3.036, 21.12], [-8.071, 3.017, 21.171], [-11.261, 5.291, 22.415], [-14.575, 5.302, 22.417], [-1.266, 5.3, 22.225], [-4.669, 5.324, 22.094], [-8.02, 5.275, 22.224], [-9.616, 2.353, 22.953], [-12.913, 2.373, 23.044], [-16.253, 2.375, 22.944], [-2.956, 2.397, 22.722], [-6.363, 2.39, 22.723]]}}, {"contact_face": "(110)", "contact_strains_percent": [1.7, -1.6], "area_angstrom2": 73.6, "formula": "Al20As42Ge32In21Ni36", "electron_barrier_eV": 0.55, "hole_barrier_eV": 0.81, "interface_energy_J_per_m2": 1.0, "rough_electron_barriers_at_the_semiconductors_upper_and_lower_faces_from_the_field_in_its_middle_eV": [0.68, 0.41], "k_mesh": [4, 2, 1], "largest_force_eV_per_angstrom": 0.076, "relaxation_settled": true, "thickest_mixed_layer_angstrom": 0.0, "contact_atoms": 68, "contact_atoms_over_3.6_angstrom_from_the_semiconductors": 38, "structure_from_the_learned_potential": {"lattice_angstrom": [[0.0, 5.901, 0.0], [-12.467, 0.0, 0.0], [4.962, -0.364, 40.674]], "species": ["Ni", "Ni", "Ni", "Ni", "Ge", "Ge", "Ge", "Ge", "Ni", "Ni", "Ni", "Ni", "Ge", "Ge", "Ge", "Ge", "Ni", "Ni", "Ni", "Ni", "As", "As", "In", "In", "As", "In", "Al", "As", "Al", "As", "Al", "As", "As", "As", "As", "In", "In", "In", "Al", "Al", "Al", "As", "As", "As", "As", "As", "As", "In", "In", "In", "Al", "As", "Al", "As", "Al", "As", "As", "As", "As", "In", "In", "In", "Al", "As", "Al", "As", "Al", "As", "As", "As", "As", "In", "In", "In", "Al", "As", "Al", "As", "Al", "As", "As", "As", "As", "In", "In", "In", "Al", "Al", "As", "As", "Al", "As", "As", "In", "As", "In", "As", "In", "Al", "As", "As", "Al", "As", "Ni", "Ni", "Ni", "Ni", "Ge", "Ge", "Ge", "Ge", "Ni", "Ni", "Ni", "Ni", "Ge", "Ge", "Ge", "Ge", "Ni", "Ni", "Ni", "Ni", "Ge", "Ge", "Ge", "Ge", "Ni", "Ni", "Ni", "Ni", "Ge", "Ge", "Ge", "Ge", "Ni", "Ni", "Ni", "Ni", "Ge", "Ge", "Ge", "Ge", "Ni", "Ni", "Ni", "Ni", "Ge", "Ge", "Ge", "Ge"], "cartesian_positions_angstrom": [[-2.246, 2.96, -17.788], [-8.516, 2.902, -17.819], [-11.646, 5.878, -17.731], [-5.428, 5.9, -17.632], [0.01, 3.615, -17.232], [-6.356, 3.546, -17.191], [-9.874, 4.545, -16.906], [-3.616, 4.539, -16.773], [-4.47, 2.303, -16.451], [-10.65, 2.286, -16.394], [-1.403, 5.266, -16.374], [-7.701, 5.266, -16.213], [-8.444, 1.604, -15.831], [-2.177, 1.687, -15.801], [-12.163, 0.75, -15.49], [-5.947, 0.882, -15.376], [-5.491, 4.476, -15.259], [-3.716, 0.241, -15.087], [-9.945, 5.938, -15.014], [-0.32, 2.97, -14.994], [-8.302, 4.653, -13.773], [-12.155, 4.845, -13.766], [-10.271, 2.779, -13.783], [-6.267, 2.831, -13.494], [-4.064, 4.621, -13.372], [-2.171, 2.852, -13.316], [-8.321, 5.876, -11.547], [-10.362, 1.385, -11.53], [-12.411, 5.901, -11.477], [-6.267, 1.341, -11.368], [-4.194, 5.899, -11.295], [-2.064, 1.26, -11.296], [-8.326, 4.583, -9.414], [-12.428, 4.55, -9.396], [-4.162, 4.521, -9.274], [-10.364, 2.936, -9.396], [-6.273, 2.974, -9.302], [-2.046, 2.968, -9.294], [-8.324, 5.891, -7.285], [-12.448, 5.89, -7.283], [-4.156, 5.913, -7.24], [-10.384, 1.356, -7.299], [-6.248, 1.336, -7.268], [-2.061, 1.333, -7.258], [-8.311, 4.554, -5.194], [-4.156, 4.554, -5.194], [0.0, 4.554, -5.194], [-10.389, 2.951, -5.194], [-6.233, 2.951, -5.194], [-2.078, 2.951, -5.194], [-8.311, 0.0, -3.117], [-10.389, 1.348, -3.117], [-4.156, 0.0, -3.117], [-6.233, 1.348, -3.117], [0.0, 0.0, -3.117], [-2.078, 1.348, -3.117], [-8.311, 4.554, -1.039], [-4.156, 4.554, -1.039], [0.0, 4.554, -1.039], [-10.389, 2.951, -1.039], [-6.233, 2.951, -1.039], [-2.078, 2.951, -1.039], [-8.311, 0.0, 1.039], [-10.389, 1.348, 1.039], [-4.156, 0.0, 1.039], [-6.233, 1.348, 1.039], [0.0, 0.0, 1.039], [-2.078, 1.348, 1.039], [-8.311, 4.554, 3.117], [-4.156, 4.554, 3.117], [0.0, 4.554, 3.117], [-10.389, 2.951, 3.117], [-6.233, 2.951, 3.117], [-2.078, 2.951, 3.117], [-8.311, 0.0, 5.194], [-10.389, 1.348, 5.194], [-4.156, 0.0, 5.194], [-6.233, 1.348, 5.194], [0.0, 0.0, 5.194], [-2.078, 1.348, 5.194], [-4.118, 4.519, 7.207], [-8.348, 4.528, 7.254], [-0.017, 4.583, 7.332], [-6.243, 2.978, 7.234], [-10.442, 2.938, 7.284], [-2.033, 2.909, 7.334], [-4.093, 5.944, 9.195], [-8.366, 5.877, 9.313], [-6.255, 1.264, 9.234], [-10.418, 1.331, 9.371], [-0.023, 5.869, 9.484], [-2.046, 1.393, 9.517], [-4.131, 4.433, 11.092], [-6.295, 3.026, 11.126], [-8.378, 4.557, 11.402], [-10.49, 2.964, 11.428], [-0.0, 4.63, 11.685], [-2.033, 2.922, 11.751], [-4.215, 5.752, 13.077], [-6.317, 1.508, 13.342], [-10.54, 1.222, 13.457], [-8.344, 5.837, 13.556], [-1.965, 0.59, 13.654], [-12.273, 5.524, 14.016], [-2.636, 2.641, 14.4], [-9.041, 2.651, 14.562], [-6.001, 5.492, 14.584], [-0.529, 3.358, 14.782], [-6.809, 3.344, 14.932], [-10.484, 4.37, 15.094], [-4.209, 4.119, 15.144], [-11.303, 1.97, 15.612], [-5.074, 1.885, 15.686], [-1.984, 4.906, 15.7], [-8.291, 4.895, 15.788], [-2.834, 1.22, 16.228], [-9.085, 1.21, 16.344], [-0.16, 0.258, 16.5], [-6.495, 0.317, 16.726], [-1.029, 2.552, 17.057], [-7.303, 2.566, 17.149], [-4.229, 5.492, 17.118], [-10.445, 5.49, 17.257], [-5.021, 3.22, 17.677], [-11.267, 3.222, 17.68], [-2.39, 4.217, 17.982], [-8.644, 4.195, 18.099], [-3.202, 1.932, 18.549], [-9.472, 1.928, 18.622], [-0.16, 4.89, 18.61], [-6.37, 4.858, 18.66], [-0.977, 1.268, 19.123], [-7.217, 1.257, 19.167], [-4.563, 0.284, 19.441], [-10.845, 0.28, 19.523], [-5.402, 2.56, 19.991], [-11.665, 2.568, 20.013], [-2.329, 5.498, 20.029], [-8.586, 5.515, 20.074], [-3.151, 3.226, 20.558], [-9.419, 3.253, 20.601], [-0.536, 4.233, 20.976], [-6.782, 4.201, 20.935], [-1.362, 1.928, 21.465], [-7.592, 1.946, 21.442], [-10.764, 4.889, 21.559], [-4.54, 4.863, 21.438], [-11.575, 1.258, 22.02], [-5.343, 1.242, 21.987], [-2.721, 0.213, 22.352], [-8.949, 0.309, 22.36]]}, "structure_relaxed_in_r2scan": {"lattice_angstrom": [[0.0, 5.901, 0.0], [-12.467, 0.0, 0.0], [4.979, -0.356, 40.685]], "species": ["Ni", "Ni", "Ni", "Ni", "Ge", "Ge", "Ge", "Ge", "Ni", "Ni", "Ni", "Ni", "Ge", "Ge", "Ge", "Ge", "Ni", "Ni", "Ni", "Ni", "As", "As", "In", "In", "As", "In", "Al", "As", "Al", "As", "Al", "As", "As", "As", "As", "In", "In", "In", "Al", "Al", "Al", "As", "As", "As", "As", "As", "As", "In", "In", "In", "Al", "As", "Al", "As", "Al", "As", "As", "As", "As", "In", "In", "In", "Al", "As", "Al", "As", "Al", "As", "As", "As", "As", "In", "In", "In", "Al", "As", "Al", "As", "Al", "As", "As", "As", "As", "In", "In", "In", "Al", "Al", "As", "As", "Al", "As", "As", "In", "As", "In", "As", "In", "Al", "As", "As", "Al", "As", "Ni", "Ni", "Ni", "Ni", "Ge", "Ge", "Ge", "Ge", "Ni", "Ni", "Ni", "Ni", "Ge", "Ge", "Ge", "Ge", "Ni", "Ni", "Ni", "Ni", "Ge", "Ge", "Ge", "Ge", "Ni", "Ni", "Ni", "Ni", "Ge", "Ge", "Ge", "Ge", "Ni", "Ni", "Ni", "Ni", "Ge", "Ge", "Ge", "Ge", "Ni", "Ni", "Ni", "Ni", "Ge", "Ge", "Ge", "Ge"], "cartesian_positions_angstrom": [[-2.252, 2.97, -17.739], [-8.522, 2.874, -17.841], [-11.64, 5.884, -17.729], [-5.443, 5.878, -17.643], [0.023, 3.609, -17.248], [-6.359, 3.539, -17.188], [-9.852, 4.547, -16.944], [-3.618, 4.569, -16.732], [-4.481, 2.328, -16.44], [-10.646, 2.286, -16.405], [-1.38, 5.261, -16.372], [-7.691, 5.262, -16.192], [-8.453, 1.589, -15.864], [-2.19, 1.647, -15.804], [-12.156, 0.755, -15.486], [-5.94, 0.899, -15.385], [-5.496, 4.491, -15.233], [-3.733, 0.253, -15.015], [-9.956, 5.925, -15.029], [-0.332, 2.966, -15.011], [-8.282, 4.649, -13.794], [-12.186, 4.84, -13.764], [-10.28, 2.795, -13.829], [-6.21, 2.842, -13.464], [-4.075, 4.621, -13.321], [-2.234, 2.792, -13.362], [-8.32, 5.872, -11.566], [-10.361, 1.39, -11.554], [-12.422, 5.912, -11.492], [-6.266, 1.335, -11.356], [-4.184, 5.917, -11.279], [-2.065, 1.283, -11.278], [-8.333, 4.582, -9.418], [-12.421, 4.561, -9.395], [-4.161, 4.523, -9.264], [-10.366, 2.928, -9.412], [-6.272, 2.98, -9.308], [-2.039, 2.981, -9.293], [-8.326, 5.893, -7.292], [-12.446, 5.895, -7.288], [-4.154, 5.918, -7.242], [-10.385, 1.362, -7.298], [-6.248, 1.342, -7.266], [-2.061, 1.342, -7.254], [-8.311, 4.554, -5.194], [-4.156, 4.554, -5.194], [0.0, 4.554, -5.194], [-10.389, 2.951, -5.194], [-6.233, 2.951, -5.194], [-2.078, 2.951, -5.194], [-8.311, 0.0, -3.117], [-10.389, 1.348, -3.117], [-4.156, 0.0, -3.117], [-6.233, 1.348, -3.117], [0.0, 0.0, -3.117], [-2.078, 1.348, -3.117], [-8.311, 4.554, -1.039], [-4.156, 4.554, -1.039], [0.0, 4.554, -1.039], [-10.389, 2.951, -1.039], [-6.233, 2.951, -1.039], [-2.078, 2.951, -1.039], [-8.311, 0.0, 1.039], [-10.389, 1.348, 1.039], [-4.156, 0.0, 1.039], [-6.233, 1.348, 1.039], [0.0, 0.0, 1.039], [-2.078, 1.348, 1.039], [-8.311, 4.554, 3.117], [-4.156, 4.554, 3.117], [0.0, 4.554, 3.117], [-10.389, 2.951, 3.117], [-6.233, 2.951, 3.117], [-2.078, 2.951, 3.117], [-8.311, 0.0, 5.194], [-10.389, 1.348, 5.194], [-4.156, 0.0, 5.194], [-6.233, 1.348, 5.194], [0.0, 0.0, 5.194], [-2.078, 1.348, 5.194], [-4.128, 4.518, 7.2], [-8.354, 4.534, 7.249], [-0.015, 4.582, 7.32], [-6.254, 2.979, 7.24], [-10.44, 2.938, 7.289], [-2.039, 2.915, 7.336], [-4.111, 5.948, 9.191], [-8.37, 5.882, 9.316], [-6.266, 1.283, 9.24], [-10.427, 1.337, 9.37], [-0.027, 5.863, 9.48], [-2.06, 1.389, 9.498], [-4.143, 4.441, 11.076], [-6.305, 3.035, 11.151], [-8.392, 4.569, 11.405], [-10.484, 2.944, 11.448], [0.005, 4.616, 11.655], [-2.046, 2.938, 11.731], [-4.23, 5.759, 13.071], [-6.283, 1.494, 13.344], [-10.552, 1.227, 13.501], [-8.326, 5.853, 13.57], [-1.972, 0.585, 13.648], [-12.288, 5.504, 13.996], [-2.638, 2.632, 14.372], [-9.039, 2.654, 14.617], [-5.993, 5.481, 14.602], [-0.531, 3.345, 14.791], [-6.815, 3.341, 14.921], [-10.503, 4.366, 15.117], [-4.209, 4.109, 15.138], [-11.312, 1.989, 15.652], [-5.084, 1.898, 15.695], [-1.991, 4.926, 15.647], [-8.296, 4.897, 15.792], [-2.832, 1.225, 16.213], [-9.101, 1.203, 16.373], [-0.149, 0.225, 16.505], [-6.502, 0.304, 16.734], [-1.023, 2.53, 17.075], [-7.32, 2.571, 17.145], [-4.229, 5.498, 17.095], [-10.44, 5.464, 17.272], [-5.031, 3.223, 17.665], [-11.261, 3.204, 17.704], [-2.374, 4.235, 17.948], [-8.633, 4.203, 18.125], [-3.208, 1.934, 18.509], [-9.473, 1.921, 18.655], [-0.14, 4.88, 18.636], [-6.343, 4.863, 18.694], [-0.977, 1.259, 19.12], [-7.209, 1.274, 19.165], [-4.543, 0.293, 19.433], [-10.833, 0.253, 19.556], [-5.386, 2.564, 19.984], [-11.672, 2.543, 20.02], [-2.308, 5.479, 20.023], [-8.566, 5.528, 20.094], [-3.126, 3.207, 20.534], [-9.42, 3.244, 20.631], [-0.519, 4.222, 20.997], [-6.782, 4.197, 20.954], [-1.366, 1.918, 21.462], [-7.593, 1.943, 21.443], [-10.743, 4.886, 21.605], [-4.533, 4.844, 21.392], [-11.571, 1.273, 22.055], [-5.327, 1.244, 21.973], [-2.715, 0.186, 22.344], [-8.932, 0.313, 22.386]]}}, {"contact_face": "(001)", "contact_strains_percent": [4.6, -4.0], "area_angstrom2": 73.6, "formula": "Al18As37Ge40In19Ni48", "electron_barrier_eV": 0.55, "hole_barrier_eV": 0.81, "interface_energy_J_per_m2": 1.07, "k_mesh": [4, 4, 1], "largest_force_eV_per_angstrom": 0.096, "relaxation_settled": true, "thickest_mixed_layer_angstrom": 0.0, "contact_atoms": 88, "contact_atoms_over_3.6_angstrom_from_the_semiconductors": 62, "structure_from_the_learned_potential": {"lattice_angstrom": [[4.156, 5.901, 0.0], [-8.311, 5.901, 0.0], [0.944, -2.691, 41.148]], "species": ["Ni", "Ni", "Ni", "Ni", "Ge", "Ge", "Ge", "Ge", "Ge", "Ge", "Ge", "Ge", "Ni", "Ni", "Ni", "Ni", "Ni", "Ni", "Ni", "Ni", "In", "As", "Al", "As", "Al", "Al", "As", "As", "As", "As", "In", "As", "In", "In", "Al", "Al", "Al", "As", "As", "As", "As", "As", "As", "In", "In", "In", "Al", "As", "Al", "As", "Al", "As", "As", "As", "As", "In", "In", "In", "Al", "As", "Al", "As", "Al", "As", "As", "As", "As", "In", "In", "In", "Al", "As", "Al", "As", "Al", "As", "As", "As", "As", "In", "In", "In", "Al", "As", "Al", "Al", "As", "As", "As", "In", "In", "As", "In", "As", "Ni", "Ni", "Ni", "Ni", "Ni", "Ni", "Ni", "Ni", "Ge", "Ge", "Ge", "Ge", "Ge", "Ge", "Ge", "Ge", "Ni", "Ni", "Ni", "Ni", "Ni", "Ni", "Ni", "Ni", "Ge", "Ge", "Ge", "Ge", "Ge", "Ge", "Ge", "Ge", "Ni", "Ni", "Ni", "Ni", "Ni", "Ni", "Ni", "Ni", "Ge", "Ge", "Ge", "Ge", "Ge", "Ge", "Ge", "Ge", "Ni", "Ni", "Ni", "Ni", "Ni", "Ni", "Ni", "Ni", "Ge", "Ge", "Ge", "Ge", "Ge", "Ge", "Ge", "Ge", "Ni", "Ni", "Ni", "Ni"], "cartesian_positions_angstrom": [[-3.166, 4.243, -16.202], [-5.204, 10.15, -16.07], [-1.073, 7.156, -16.086], [-7.266, 7.137, -16.029], [2.919, 6.563, -15.443], [0.896, 3.55, -15.341], [-1.099, 9.41, -15.246], [-3.22, 6.48, -15.233], [-5.929, 6.155, -14.297], [0.155, 6.242, -14.298], [-4.086, 9.281, -14.227], [-2.268, 3.641, -14.146], [-4.048, 11.664, -13.67], [-6.337, 8.372, -13.488], [2.145, 7.336, -13.379], [-0.138, 4.052, -13.22], [-2.007, 5.808, -13.146], [-0.104, 8.509, -13.174], [-2.102, 10.005, -13.13], [-4.076, 7.188, -13.099], [2.209, 4.863, -12.41], [-0.0, 1.893, -12.264], [-4.164, 4.927, -12.075], [-2.104, 7.914, -11.984], [-7.235, 5.562, -11.456], [-0.5, 5.558, -11.32], [-5.58, 7.431, -11.372], [1.042, 7.488, -11.36], [-4.165, 4.627, -9.466], [-4.046, 10.578, -9.347], [-2.04, 8.81, -9.404], [-0.102, 4.415, -9.201], [-6.139, 8.981, -9.318], [-2.219, 2.885, -9.236], [-4.165, 5.885, -7.32], [-0.042, 5.874, -7.229], [-4.102, 11.842, -7.244], [-2.088, 7.237, -7.305], [-6.196, 7.293, -7.292], [2.056, 7.162, -7.226], [-4.156, 4.554, -5.194], [-4.156, 10.455, -5.194], [0.0, 4.554, -5.194], [-2.078, 8.852, -5.194], [2.078, 2.951, -5.194], [-2.078, 2.951, -5.194], [-4.156, 5.901, -3.117], [-2.078, 7.249, -3.117], [4.156, 5.901, -3.117], [-6.233, 7.249, -3.117], [0.0, 5.901, -3.117], [2.078, 7.249, -3.117], [-4.156, 4.554, -1.039], [-4.156, 10.455, -1.039], [0.0, 4.554, -1.039], [-2.078, 8.852, -1.039], [2.078, 2.951, -1.039], [-2.078, 2.951, -1.039], [-4.156, 5.901, 1.039], [-2.078, 7.249, 1.039], [4.156, 5.901, 1.039], [-6.233, 7.249, 1.039], [0.0, 5.901, 1.039], [2.078, 7.249, 1.039], [-4.156, 4.554, 3.117], [-4.156, 10.455, 3.117], [0.0, 4.554, 3.117], [-2.078, 8.852, 3.117], [-6.233, 8.852, 3.117], [-2.078, 2.951, 3.117], [-4.156, 5.901, 5.194], [-2.078, 7.249, 5.194], [4.156, 5.901, 5.194], [-6.233, 7.249, 5.194], [0.0, 5.901, 5.194], [2.078, 7.249, 5.194], [-4.1, 10.408, 7.19], [-0.021, 4.535, 7.288], [-4.187, 4.588, 7.339], [-6.225, 8.892, 7.243], [-2.124, 2.987, 7.242], [-2.039, 8.808, 7.303], [-4.058, 11.83, 9.161], [2.046, 7.077, 9.164], [-4.204, 5.972, 9.418], [-0.063, 5.768, 9.433], [-6.238, 7.387, 9.374], [-2.062, 7.225, 9.409], [-3.9, 10.548, 11.242], [-1.584, 2.054, 11.485], [-5.951, 8.708, 11.673], [-0.302, 4.732, 11.793], [-2.29, 8.252, 11.844], [-4.264, 5.262, 11.867], [-2.184, 5.802, 12.892], [0.034, 9.047, 12.93], [3.914, 5.973, 13.064], [-2.114, 10.578, 13.066], [1.606, 4.909, 13.232], [0.136, 2.772, 13.246], [-4.345, 7.236, 13.284], [1.933, 7.433, 13.774], [-0.249, 6.787, 13.808], [-6.594, 6.909, 13.926], [-4.447, 9.695, 14.028], [-2.209, 3.825, 14.072], [-1.015, 9.566, 14.99], [-2.988, 6.533, 15.044], [1.036, 3.718, 15.199], [3.32, 6.47, 15.298], [-5.26, 5.965, 15.687], [1.007, 6.009, 15.765], [-3.164, 8.842, 15.792], [-1.093, 2.903, 15.856], [-5.266, 10.258, 16.36], [-1.1, 7.425, 16.206], [-7.25, 7.474, 16.329], [-3.179, 4.449, 16.253], [-2.986, 10.98, 16.935], [1.116, 8.035, 16.982], [-5.038, 7.971, 16.987], [-0.909, 5.089, 16.921], [1.783, 5.359, 18.051], [-2.336, 8.272, 18.022], [-0.275, 2.379, 18.088], [-4.448, 5.347, 17.986], [-4.264, 11.842, 18.74], [-0.126, 8.935, 18.729], [-6.334, 8.914, 18.709], [-2.201, 5.952, 18.703], [-2.193, 10.391, 19.196], [1.961, 7.437, 19.24], [-4.263, 7.421, 19.218], [-0.121, 4.496, 19.22], [-4.421, 9.744, 19.903], [-0.297, 6.823, 19.89], [-6.505, 6.812, 19.907], [-2.367, 3.875, 19.894], [3.237, 6.533, 20.987], [-0.938, 9.502, 20.975], [1.159, 3.586, 20.961], [-3.007, 6.54, 20.976], [0.98, 5.909, 21.635], [-3.162, 8.872, 21.687], [-1.086, 2.979, 21.628], [-5.247, 5.911, 21.684], [-5.244, 10.333, 22.148], [-1.093, 7.394, 22.137], [-7.312, 7.4, 22.151], [-3.17, 4.45, 22.149], [-3.014, 10.974, 22.896], [1.126, 8.033, 22.77], [-5.079, 8.008, 22.842], [-0.95, 5.08, 22.854], [1.798, 5.323, 23.907], [-2.313, 8.257, 23.938], [-0.293, 2.388, 23.886], [-4.402, 5.319, 23.951], [-4.282, 11.902, 24.654], [-0.076, 8.882, 24.623], [-6.379, 8.871, 24.582], [-2.176, 5.949, 24.702]]}, "structure_relaxed_in_r2scan": {"lattice_angstrom": [[4.156, 5.901, 0.0], [-8.311, 5.901, 0.0], [0.936, -2.645, 41.106]], "species": ["Ni", "Ni", "Ni", "Ni", "Ge", "Ge", "Ge", "Ge", "Ge", "Ge", "Ge", "Ge", "Ni", "Ni", "Ni", "Ni", "Ni", "Ni", "Ni", "Ni", "In", "As", "Al", "As", "Al", "Al", "As", "As", "As", "As", "In", "As", "In", "In", "Al", "Al", "Al", "As", "As", "As", "As", "As", "As", "In", "In", "In", "Al", "As", "Al", "As", "Al", "As", "As", "As", "As", "In", "In", "In", "Al", "As", "Al", "As", "Al", "As", "As", "As", "As", "In", "In", "In", "Al", "As", "Al", "As", "Al", "As", "As", "As", "As", "In", "In", "In", "Al", "As", "Al", "Al", "As", "As", "As", "In", "In", "As", "In", "As", "Ni", "Ni", "Ni", "Ni", "Ni", "Ni", "Ni", "Ni", "Ge", "Ge", "Ge", "Ge", "Ge", "Ge", "Ge", "Ge", "Ni", "Ni", "Ni", "Ni", "Ni", "Ni", "Ni", "Ni", "Ge", "Ge", "Ge", "Ge", "Ge", "Ge", "Ge", "Ge", "Ni", "Ni", "Ni", "Ni", "Ni", "Ni", "Ni", "Ni", "Ge", "Ge", "Ge", "Ge", "Ge", "Ge", "Ge", "Ge", "Ni", "Ni", "Ni", "Ni", "Ni", "Ni", "Ni", "Ni", "Ge", "Ge", "Ge", "Ge", "Ge", "Ge", "Ge", "Ge", "Ni", "Ni", "Ni", "Ni"], "cartesian_positions_angstrom": [[-3.158, 4.201, -16.176], [-5.212, 10.111, -16.028], [-1.079, 7.127, -16.093], [-7.256, 7.112, -15.983], [2.888, 6.57, -15.458], [0.816, 3.557, -15.364], [-1.109, 9.381, -15.243], [-3.211, 6.459, -15.232], [-5.894, 6.111, -14.309], [0.146, 6.234, -14.325], [-4.033, 9.25, -14.252], [-2.335, 3.692, -14.079], [-4.053, 11.666, -13.694], [-6.344, 8.354, -13.558], [2.112, 7.333, -13.413], [-0.159, 4.077, -13.245], [-2.002, 5.832, -13.099], [-0.118, 8.493, -13.12], [-2.088, 9.989, -13.111], [-4.073, 7.179, -13.105], [2.206, 4.838, -12.489], [-0.071, 1.94, -12.298], [-4.14, 4.922, -12.069], [-2.139, 7.918, -11.952], [-7.233, 5.572, -11.488], [-0.46, 5.53, -11.319], [-5.591, 7.442, -11.42], [1.066, 7.455, -11.35], [-4.162, 4.623, -9.456], [-4.061, 10.608, -9.36], [-2.052, 8.842, -9.397], [-0.099, 4.41, -9.181], [-6.137, 8.981, -9.343], [-2.218, 2.882, -9.252], [-4.164, 5.892, -7.322], [-0.04, 5.883, -7.234], [-4.105, 11.854, -7.252], [-2.091, 7.252, -7.301], [-6.193, 7.31, -7.299], [2.056, 7.179, -7.221], [-4.156, 4.554, -5.194], [-4.156, 10.455, -5.194], [0.0, 4.554, -5.194], [-2.078, 8.852, -5.194], [2.078, 2.951, -5.194], [-2.078, 2.951, -5.194], [-4.156, 5.901, -3.117], [-2.078, 7.249, -3.117], [4.156, 5.901, -3.117], [-6.233, 7.249, -3.117], [0.0, 5.901, -3.117], [2.078, 7.249, -3.117], [-4.156, 4.554, -1.039], [-4.156, 10.455, -1.039], [0.0, 4.554, -1.039], [-2.078, 8.852, -1.039], [2.078, 2.951, -1.039], [-2.078, 2.951, -1.039], [-4.156, 5.901, 1.039], [-2.078, 7.249, 1.039], [4.156, 5.901, 1.039], [-6.233, 7.249, 1.039], [0.0, 5.901, 1.039], [2.078, 7.249, 1.039], [-4.156, 4.554, 3.117], [-4.156, 10.455, 3.117], [0.0, 4.554, 3.117], [-2.078, 8.852, 3.117], [-6.233, 8.852, 3.117], [-2.078, 2.951, 3.117], [-4.156, 5.901, 5.194], [-2.078, 7.249, 5.194], [4.156, 5.901, 5.194], [-6.233, 7.249, 5.194], [0.0, 5.901, 5.194], [2.078, 7.249, 5.194], [-4.084, 10.41, 7.187], [-0.016, 4.538, 7.283], [-4.172, 4.591, 7.333], [-6.216, 8.893, 7.255], [-2.111, 2.98, 7.258], [-2.025, 8.806, 7.308], [-4.026, 11.829, 9.17], [2.067, 7.062, 9.166], [-4.177, 5.974, 9.43], [-0.055, 5.773, 9.443], [-6.212, 7.4, 9.39], [-2.046, 7.252, 9.422], [-3.879, 10.566, 11.264], [-1.593, 1.956, 11.524], [-5.964, 8.749, 11.71], [-0.341, 4.727, 11.769], [-2.342, 8.263, 11.885], [-4.232, 5.26, 11.883], [-2.17, 5.832, 12.912], [0.004, 9.025, 12.956], [3.897, 5.979, 13.064], [-2.069, 10.615, 13.088], [1.524, 4.946, 13.224], [0.101, 2.806, 13.229], [-4.388, 7.206, 13.301], [1.921, 7.46, 13.842], [-0.25, 6.782, 13.857], [-6.646, 6.941, 13.968], [-4.505, 9.733, 14.082], [-2.22, 3.85, 14.088], [-1.008, 9.547, 15.032], [-2.98, 6.516, 15.066], [1.061, 3.701, 15.192], [3.325, 6.433, 15.315], [-5.267, 5.954, 15.692], [0.997, 5.992, 15.778], [-3.172, 8.839, 15.786], [-1.091, 2.901, 15.845], [-5.259, 10.256, 16.44], [-1.121, 7.424, 16.276], [-7.26, 7.461, 16.369], [-3.196, 4.447, 16.312], [-2.966, 10.958, 16.949], [1.156, 8.001, 16.99], [-5.02, 7.945, 17.004], [-0.88, 5.051, 16.932], [1.749, 5.377, 18.07], [-2.375, 8.296, 18.047], [-0.303, 2.39, 18.088], [-4.487, 5.37, 18.013], [-4.263, 11.818, 18.723], [-0.125, 8.925, 18.664], [-6.335, 8.901, 18.677], [-2.196, 5.941, 18.644], [-2.191, 10.376, 19.247], [1.975, 7.425, 19.31], [-4.253, 7.416, 19.272], [-0.12, 4.478, 19.282], [-4.466, 9.763, 19.908], [-0.338, 6.849, 19.864], [-6.541, 6.831, 19.896], [-2.413, 3.898, 19.876], [3.28, 6.49, 21.006], [-0.903, 9.47, 20.965], [1.206, 3.542, 20.967], [-2.968, 6.5, 20.974], [0.968, 5.904, 21.538], [-3.161, 8.853, 21.615], [-1.09, 2.979, 21.546], [-5.237, 5.905, 21.597], [-5.248, 10.321, 22.194], [-1.087, 7.394, 22.148], [-7.313, 7.388, 22.18], [-3.179, 4.432, 22.161], [-2.944, 10.926, 22.83], [1.17, 7.995, 22.728], [-5.034, 7.96, 22.794], [-0.923, 5.056, 22.788], [1.756, 5.364, 23.862], [-2.327, 8.283, 23.915], [-0.322, 2.404, 23.852], [-4.429, 5.344, 23.919], [-4.258, 11.879, 24.472], [-0.065, 8.896, 24.542], [-6.365, 8.885, 24.458], [-2.174, 5.954, 24.595]]}}, {"contact_face": "(011)", "contact_strains_percent": [6.9, -4.0], "area_angstrom2": 73.6, "formula": "Al18As37Ge32In18Ni40", "electron_barrier_eV": 0.61, "hole_barrier_eV": 0.75, "interface_energy_J_per_m2": 1.06, "k_mesh": [4, 4, 1], "largest_force_eV_per_angstrom": 0.113, "relaxation_settled": true, "thickest_mixed_layer_angstrom": 0.0, "contact_atoms": 72, "contact_atoms_over_3.6_angstrom_from_the_semiconductors": 42, "structure_from_the_learned_potential": {"lattice_angstrom": [[4.156, 5.901, 0.0], [-8.311, 5.901, 0.0], [3.708, -1.198, 38.025]], "species": ["Ni", "Ni", "Ni", "Ni", "Ni", "Ni", "Ni", "Ni", "Ge", "Ge", "Ge", "Ge", "Ge", "Ge", "Ge", "Ge", "Ni", "Ni", "Ni", "Ni", "Ni", "Ni", "Ni", "Ni", "Al", "Al", "As", "As", "Al", "As", "As", "As", "In", "In", "As", "In", "Al", "Al", "As", "Al", "As", "As", "As", "As", "As", "In", "In", "In", "Al", "As", "Al", "As", "Al", "As", "As", "As", "As", "In", "In", "In", "Al", "As", "Al", "As", "Al", "As", "As", "As", "As", "In", "In", "In", "Al", "As", "Al", "As", "Al", "As", "As", "As", "In", "As", "In", "In", "Al", "As", "Al", "As", "Al", "As", "In", "As", "As", "In", "As", "In", "As", "Ni", "Ni", "Ni", "Ni", "Ni", "Ni", "Ni", "Ni", "Ge", "Ge", "Ge", "Ge", "Ge", "Ge", "Ge", "Ge", "Ni", "Ni", "Ni", "Ni", "Ni", "Ni", "Ni", "Ni", "Ge", "Ge", "Ge", "Ge", "Ge", "Ge", "Ge", "Ge", "Ni", "Ni", "Ni", "Ni", "Ni", "Ni", "Ni", "Ni", "Ge", "Ge", "Ge", "Ge", "Ge", "Ge", "Ge", "Ge"], "cartesian_positions_angstrom": [[-6.136, 5.782, -16.074], [2.134, 4.324, -16.041], [-2.0, 7.24, -15.837], [-2.018, 2.834, -15.792], [-0.173, 5.442, -15.87], [-4.313, 3.966, -15.864], [-0.122, 1.034, -15.818], [-4.331, 8.461, -15.728], [-2.304, 9.494, -15.006], [1.863, 6.45, -14.992], [0.204, 3.273, -14.965], [-4.049, 6.234, -14.952], [-7.119, 6.222, -13.919], [-5.447, 9.496, -13.797], [-0.857, 6.291, -13.719], [-3.308, 3.67, -13.702], [-1.178, 8.574, -13.179], [-1.079, 3.996, -13.152], [3.069, 5.779, -12.988], [-5.053, 7.276, -13.029], [1.104, 7.328, -12.969], [-3.236, 9.994, -12.875], [-2.997, 5.846, -12.876], [0.941, 2.541, -12.808], [0.879, 4.974, -12.023], [-5.16, 4.976, -11.966], [-2.975, 7.927, -11.816], [-1.128, 1.959, -11.798], [-3.853, 11.488, -11.095], [-6.25, 7.326, -11.057], [-4.245, 4.444, -9.582], [0.09, 4.783, -9.508], [-1.961, 3.085, -9.49], [-2.133, 8.653, -9.347], [-4.099, 10.396, -8.991], [-6.268, 9.01, -9.056], [-4.188, 5.765, -7.383], [0.057, 5.932, -7.309], [2.087, 7.366, -7.362], [-4.18, 11.913, -7.136], [-2.104, 7.12, -7.262], [-6.206, 7.198, -7.199], [-4.156, 4.554, -5.194], [-4.156, 10.455, -5.194], [0.0, 4.554, -5.194], [-2.078, 8.852, -5.194], [2.078, 2.951, -5.194], [-2.078, 2.951, -5.194], [-4.156, 5.901, -3.117], [-2.078, 7.249, -3.117], [4.156, 5.901, -3.117], [-6.233, 7.249, -3.117], [0.0, 5.901, -3.117], [2.078, 7.249, -3.117], [-4.156, 4.554, -1.039], [-4.156, 10.455, -1.039], [0.0, 4.554, -1.039], [-2.078, 8.852, -1.039], [2.078, 2.951, -1.039], [-2.078, 2.951, -1.039], [-4.156, 5.901, 1.039], [-2.078, 7.249, 1.039], [4.156, 5.901, 1.039], [-6.233, 7.249, 1.039], [0.0, 5.901, 1.039], [2.078, 7.249, 1.039], [-4.156, 4.554, 3.117], [-4.156, 10.455, 3.117], [0.0, 4.554, 3.117], [-2.078, 8.852, 3.117], [-6.233, 8.852, 3.117], [-2.078, 2.951, 3.117], [-4.156, 5.901, 5.194], [-2.078, 7.249, 5.194], [4.156, 5.901, 5.194], [-6.233, 7.249, 5.194], [0.0, 5.901, 5.194], [2.078, 7.249, 5.194], [0.002, 4.479, 7.195], [-4.175, 10.392, 7.221], [-2.133, 3.003, 7.201], [-4.16, 4.66, 7.386], [-2.042, 8.912, 7.246], [-6.244, 8.764, 7.366], [-0.027, 5.912, 9.156], [2.122, 7.082, 9.083], [-4.05, 11.667, 9.3], [-2.004, 7.366, 9.348], [-4.095, 6.032, 9.529], [-6.284, 7.295, 9.592], [-2.302, 2.765, 11.072], [-0.459, 4.689, 11.248], [-3.617, 10.228, 11.411], [-1.659, 8.133, 11.887], [-3.757, 5.27, 11.964], [0.84, 2.146, 11.985], [2.436, 5.386, 12.126], [-1.627, 5.752, 13.008], [-5.7, 4.631, 13.108], [-5.337, 9.232, 13.096], [-3.659, 3.12, 13.16], [-1.631, 1.49, 13.246], [0.587, 4.501, 13.379], [-3.771, 11.649, 13.34], [-3.672, 7.21, 13.425], [0.348, 6.788, 14.051], [-5.86, 6.86, 14.073], [-1.581, 3.674, 14.202], [-3.313, 9.43, 14.263], [1.833, 3.584, 15.176], [-4.792, 3.845, 15.182], [-2.33, 6.524, 15.214], [-0.592, 0.904, 15.242], [-4.533, 6.112, 16.044], [-4.481, 10.504, 16.083], [-0.32, 3.182, 16.112], [-0.344, 7.594, 16.182], [1.494, 5.81, 16.09], [-2.66, 4.316, 16.281], [-6.804, 7.288, 16.273], [-2.61, 8.697, 16.38], [-0.625, 5.351, 17.13], [-4.799, 8.288, 17.135], [-2.328, 2.104, 17.12], [-6.481, 5.087, 17.124], [0.435, 2.332, 18.216], [-3.76, 5.295, 18.19], [2.726, 5.132, 18.136], [-1.369, 8.013, 18.287], [0.622, 4.578, 19.047], [-3.543, 7.541, 19.031], [-3.479, 3.074, 19.004], [-7.653, 6.024, 18.999], [-5.774, 8.814, 19.272], [-1.621, 5.804, 19.291], [-1.561, 1.362, 19.294], [-5.731, 4.336, 19.296], [0.453, 6.735, 20.181], [-3.739, 9.738, 20.058], [-1.36, 3.601, 20.062], [-5.588, 6.619, 20.153], [1.393, 3.805, 21.211], [-2.745, 6.778, 21.163], [-0.289, 0.592, 21.196], [-4.46, 3.545, 21.155]]}, "structure_relaxed_in_r2scan": {"lattice_angstrom": [[4.156, 5.901, 0.0], [-8.311, 5.901, 0.0], [3.752, -1.148, 38.002]], "species": ["Ni", "Ni", "Ni", "Ni", "Ni", "Ni", "Ni", "Ni", "Ge", "Ge", "Ge", "Ge", "Ge", "Ge", "Ge", "Ge", "Ni", "Ni", "Ni", "Ni", "Ni", "Ni", "Ni", "Ni", "Al", "Al", "As", "As", "Al", "As", "As", "As", "In", "In", "As", "In", "Al", "Al", "As", "Al", "As", "As", "As", "As", "As", "In", "In", "In", "Al", "As", "Al", "As", "Al", "As", "As", "As", "As", "In", "In", "In", "Al", "As", "Al", "As", "Al", "As", "As", "As", "As", "In", "In", "In", "Al", "As", "Al", "As", "Al", "As", "As", "As", "In", "As", "In", "In", "Al", "As", "Al", "As", "Al", "As", "In", "As", "As", "In", "As", "In", "As", "Ni", "Ni", "Ni", "Ni", "Ni", "Ni", "Ni", "Ni", "Ge", "Ge", "Ge", "Ge", "Ge", "Ge", "Ge", "Ge", "Ni", "Ni", "Ni", "Ni", "Ni", "Ni", "Ni", "Ni", "Ge", "Ge", "Ge", "Ge", "Ge", "Ge", "Ge", "Ge", "Ni", "Ni", "Ni", "Ni", "Ni", "Ni", "Ni", "Ni", "Ge", "Ge", "Ge", "Ge", "Ge", "Ge", "Ge", "Ge"], "cartesian_positions_angstrom": [[-6.165, 5.751, -16.14], [2.103, 4.301, -16.11], [-2.026, 7.242, -15.854], [-2.02, 2.819, -15.807], [-0.176, 5.465, -15.822], [-4.318, 3.961, -15.83], [-0.116, 1.047, -15.752], [-4.336, 8.488, -15.677], [-2.314, 9.506, -15.006], [1.874, 6.418, -14.991], [0.207, 3.288, -14.975], [-4.095, 6.24, -14.946], [-7.065, 6.21, -13.923], [-5.466, 9.533, -13.801], [-0.87, 6.292, -13.679], [-3.318, 3.686, -13.689], [-1.172, 8.575, -13.192], [-1.084, 3.999, -13.168], [3.082, 5.798, -12.977], [-5.06, 7.298, -12.986], [1.114, 7.334, -12.979], [-3.235, 9.996, -12.871], [-3.028, 5.856, -12.884], [0.943, 2.569, -12.812], [0.881, 4.989, -12.057], [-5.17, 4.966, -12.002], [-2.968, 7.934, -11.817], [-1.108, 1.976, -11.824], [-3.848, 11.458, -11.082], [-6.303, 7.348, -11.042], [-4.247, 4.445, -9.588], [0.09, 4.811, -9.517], [-1.948, 3.098, -9.515], [-2.115, 8.632, -9.35], [-4.092, 10.363, -8.975], [-6.289, 9.026, -9.051], [-4.189, 5.769, -7.388], [0.066, 5.934, -7.307], [2.094, 7.379, -7.367], [-4.18, 11.908, -7.147], [-2.1, 7.119, -7.241], [-6.211, 7.208, -7.201], [-4.156, 4.554, -5.194], [-4.156, 10.455, -5.194], [0.0, 4.554, -5.194], [-2.078, 8.852, -5.194], [2.078, 2.951, -5.194], [-2.078, 2.951, -5.194], [-4.156, 5.901, -3.117], [-2.078, 7.249, -3.117], [4.156, 5.901, -3.117], [-6.233, 7.249, -3.117], [0.0, 5.901, -3.117], [2.078, 7.249, -3.117], [-4.156, 4.554, -1.039], [-4.156, 10.455, -1.039], [0.0, 4.554, -1.039], [-2.078, 8.852, -1.039], [2.078, 2.951, -1.039], [-2.078, 2.951, -1.039], [-4.156, 5.901, 1.039], [-2.078, 7.249, 1.039], [4.156, 5.901, 1.039], [-6.233, 7.249, 1.039], [0.0, 5.901, 1.039], [2.078, 7.249, 1.039], [-4.156, 4.554, 3.117], [-4.156, 10.455, 3.117], [0.0, 4.554, 3.117], [-2.078, 8.852, 3.117], [-6.233, 8.852, 3.117], [-2.078, 2.951, 3.117], [-4.156, 5.901, 5.194], [-2.078, 7.249, 5.194], [4.156, 5.901, 5.194], [-6.233, 7.249, 5.194], [0.0, 5.901, 5.194], [2.078, 7.249, 5.194], [0.004, 4.468, 7.183], [-4.18, 10.387, 7.222], [-2.133, 2.994, 7.21], [-4.158, 4.661, 7.377], [-2.041, 8.91, 7.24], [-6.246, 8.752, 7.377], [-0.037, 5.897, 9.147], [2.122, 7.049, 9.066], [-4.054, 11.644, 9.324], [-2.002, 7.367, 9.339], [-4.09, 6.038, 9.532], [-6.296, 7.277, 9.595], [-2.332, 2.736, 11.047], [-0.528, 4.672, 11.225], [-3.691, 10.192, 11.416], [-1.666, 8.147, 11.889], [-3.76, 5.263, 11.951], [0.887, 2.141, 12.024], [2.396, 5.403, 12.15], [-1.63, 5.774, 12.989], [-5.68, 4.628, 13.126], [-5.327, 9.267, 13.123], [-3.666, 3.116, 13.125], [-1.626, 1.518, 13.259], [0.532, 4.484, 13.36], [-3.781, 11.636, 13.328], [-3.702, 7.182, 13.403], [0.337, 6.8, 14.043], [-5.879, 6.851, 14.102], [-1.651, 3.73, 14.229], [-3.273, 9.38, 14.274], [1.822, 3.581, 15.168], [-4.776, 3.821, 15.194], [-2.347, 6.52, 15.208], [-0.578, 0.885, 15.236], [-4.544, 6.099, 16.022], [-4.493, 10.489, 16.039], [-0.334, 3.158, 16.048], [-0.352, 7.568, 16.18], [1.501, 5.822, 16.117], [-2.66, 4.322, 16.369], [-6.795, 7.288, 16.309], [-2.601, 8.706, 16.44], [-0.613, 5.335, 17.132], [-4.794, 8.285, 17.137], [-2.331, 2.096, 17.122], [-6.484, 5.087, 17.115], [0.407, 2.376, 18.197], [-3.811, 5.356, 18.204], [2.775, 5.117, 18.125], [-1.31, 7.993, 18.304], [0.665, 4.613, 19.04], [-3.491, 7.6, 19.029], [-3.443, 3.145, 18.989], [-7.633, 6.077, 18.975], [-5.786, 8.781, 19.274], [-1.632, 5.762, 19.286], [-1.577, 1.35, 19.296], [-5.771, 4.312, 19.298], [0.43, 6.771, 20.177], [-3.79, 9.801, 20.046], [-1.29, 3.58, 20.048], [-5.542, 6.603, 20.151], [1.425, 3.856, 21.215], [-2.699, 6.805, 21.143], [-0.253, 0.638, 21.192], [-4.443, 3.593, 21.133]]}}], "notes_on_the_results": {"notes": ["the search could add or remove atoms at the chemical potentials given, as if from a reservoir, and the interface energy includes what that gained; had the two crystals been their only source, with pure elements left over or the alloy's proportions shifted, the same cells would give 1.23 J/m², or less if those elements reacted in turn"]}, "run_times": ["structure search with the learned potential PET-MAD, 5 runs (145 to 215 atoms): 779 to 1,003 s each on 16 vCPUs (AMD EPYC, Intel Xeon).", "r²SCAN relaxation in our DFT code (215 atoms): 332 s on 60 vCPUs (AMD EPYC).", "r²SCAN single point in our DFT code (215 atoms): 945 s on 60 vCPUs (AMD EPYC).", "r²SCAN relaxation in our DFT code, 3 runs (145 to 162 atoms): 268 to 307 s each on 16 vCPUs (AMD EPYC).", "r²SCAN single point in our DFT code (151 atoms): 174 s on 16 vCPUs (AMD EPYC).", "r²SCAN single point in our DFT code, 2 runs (145 to 162 atoms): 243 to 332 s each on 60 vCPUs (AMD EPYC)."]}